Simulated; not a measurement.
{"formula": "LaY5P6", "space_group": "C2/m", "property": "relaxed structure and formation energy", "method": {"name": "r²SCAN", "program": "dft", "known_error": "On compounds other than oxides and halides in our tests, it missed measured formation enthalpies by 0.06 eV per atom and volumes by 1.6% on average. Its competing phases and elements may have used any of our builds. Put on one zero, their energies agreed within 0.13 meV per atom in nine of ten, but about one magnetic run in fifty ended in another state."}, "notes": ["A learned potential took the relaxation's first steps, and DFT finished it. No distortion of lower symmetry was looked for, except any that an order of spins or orbitals brings, so the crystal may be unstable against one.", "The hull is built from a list of measured and predicted phases of these elements, in the same method. Most of those were relaxed by a learned potential and then loosely by DFT, which in a few left the potential's cell as it was.", "In our tests the cohesive energies of 22 transition metals missed by 0.4 eV per atom on average, and a compound carries its elements' errors in proportion.", "The states at the Fermi level are averaged over about 0.1 eV.", "A label such as Y1 counts that element's sites, in the structure's order.", "Our list of phases has no other structure of this formula, so none was compared."], "structure": {"cell": {"a": 7.046, "b": 12.203, "c": 7.042, "beta": 109.5}, "sites": [["La", "2a", 0, 0, 0], ["Y", "2d", 0, 0.5, 0.5], ["Y", "4g", 0, 0.333, 0], ["Y", "4h", 0, 0.1656, 0.5], ["P", "4i", 0.2562, 0, 0.7457], ["P", "8j", 0.2446, 0.3295, 0.7453]], "relaxed_in": "r²SCAN", "before_relaxation": {"source": "a calculated one from the Alexandria database", "space_group": "C2/m", "cell": {"a": 7.035, "b": 12.18, "c": 7.033, "beta": 109.51}, "sites": [["La", "2a", 0, 0, 0], ["Y", "2d", 0, 0.5, 0.5], ["Y", "4g", 0, 0.3329, 0], ["Y", "4h", 0, 0.1655, 0.5], ["P", "4i", 0.2558, 0, 0.7462], ["P", "8j", 0.2449, 0.3298, 0.7454]]}}, "values": {"formation_energy_eV_per_atom": -1.848, "energy_above_hull_meV_per_atom": 16, "cohesive_energy_eV_per_atom": 5.59, "band_gap_eV": 0.0, "states_at_fermi_level_per_eV_per_atom": 0.07, "unenhanced_sommerfeld_coefficient_mJ_per_K2_per_mol_of_atoms": 0.16, "density_g_per_cm3": 4.48, "volume_Å3_per_atom": 23.78, "magnetic_order": "none", "dimensions_of_bonding": 3, "is_polar": false, "nearest_neighbours_Å": {"Y–P": 2.82, "La–P": 2.94}, "neighbours": {"La": "6 P at 2.94 Å [LaP₆ octahedron]", "Y1": "6 P (2 at 2.82 and 4 at 2.88 Å) [YP₆ octahedron]", "Y2": "6 P at 2.87 Å [YP₆ octahedron]", "Y3": "6 P (2 at 2.82, 2 at 2.87 and 2 at 2.88 Å) [YP₆ octahedron]", "P1": "5 Y (1 at 2.82 and 4 at 2.87 Å) and 1 La at 2.94 Å", "P2": "5 Y (1 at 2.82, 2 at 2.87 and 2 at 2.88 Å) and 1 La at 2.94 Å"}, "lowest_mixture_of_other_formulas": [{"formula": "YP", "space_group": "Fm-3m", "share_of_atoms": 0.833, "formation_energy_eV_per_atom": -1.872, "structure_is_from": "the Materials Project"}, {"formula": "LaP", "space_group": "Fm-3m", "share_of_atoms": 0.167, "formation_energy_eV_per_atom": -1.823, "structure_is_from": "the Materials Project"}], "energy_above_that_mixture_meV_per_atom": 16}, "notes_on_the_results": {"notes": ["Through its 6 P, La shares edges with 12 Y, and corners with 6 Y. Through their 6 P, Y1 and Y3 each share edges with 2 La and 10 Y, and corners with 2 La and 4 Y (Y–P–Y 177 to 178°). Through its 6 P, Y2 shares edges with 3 La and 9 Y, and corners with 6 Y (Y–P–Y 177 to 178°).", "The formation energy is relative to double hcp La, hcp Y (ferromagnetic in r²SCAN, unlike the real metal; the moments lower that metal by about 40 meV per Y atom) and black P (measured enthalpies usually start from red P or else from white P, which lies higher).", "No lower state came from starting with parallel spins.", "It has no gap, as the valence and conduction bands overlap, by at least 0.37 eV."]}, "run_times": {"relaxation_and_ground_state": ["The learned potential PET-MAD, first guess at the structure, which DFT may not use (12 atoms): 13 s on 4 vCPUs (AMD EPYC).", "r²SCAN single point, 2 runs (12 atoms): 15 s (5×5×5 k-mesh, light settings) and 18 s (36 k-points, spin-polarised) on 4 vCPUs (AMD EPYC).", "r²SCAN single point, 3 runs (12 atoms): from 9 s (5×5×5 k-mesh, spin-polarised, light settings) to 12 s (288 k-points) on 16 vCPUs (AMD EPYC), summing to 33 s.", "r²SCAN relaxation (12 atoms, 135 k-points, 4 steps): 11 s on 16 vCPUs (AMD EPYC).", "r²SCAN single point with band energies, 2 runs (12 atoms, 180 k-points): 12 s (bands at 28 k-points) and 16 s (bands at 230 k-points) on 16 vCPUs (AMD EPYC).", "Together these used 22 vCPU-minutes."]}}